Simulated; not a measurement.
{"formula": "Ni2As", "space_group": "Cmc2_1", "property": "plasma frequency and Fermi velocity", "method": {"name": "r²SCAN", "program": "The DFT code and BoltzTraP2 26.3.1", "known_error": "In our tests on 28 metals, its plasma frequencies missed the measured ones by 13% in the median and were mostly too high, most of all in the magnets Fe and FeSn, at 1.7 and 2.6 times the measured."}, "notes": ["BoltzTraP2 interpolated the bands from 1686 irreducible k-points. The sums over the Fermi surface are at 300 K, without spin–orbit coupling. The plasma frequency is Drude's, unscreened. All electrons are taken to have one mean free path λ, which isn't calculated. Correlations that make electrons heavier are left out."], "structure": {"cell": {"a": 3.237, "b": 15.127, "c": 5.981}, "sites": [["Ni", "4a", 0, 0.0398, 0], ["Ni", "4a", 0, 0.1697, 0.3877], ["Ni", "4a", 0, 0.3269, 0.5401], ["Ni", "4a", 0, 0.414, 0.1722], ["As", "4a", 0, 0.2018, 0.774], ["As", "4a", 0, 0.4425, 0.7986]], "relaxed_in": "r²SCAN", "starting_structure": "a calculated one, made by putting other elements into a structure from the Materials Project or the Crystallography Open Database and relaxing it with the learned potential PET-OMat"}, "values": {"plasma_frequency_eV": 2.94, "rms_fermi_velocity_1e5_m_per_s": 3.53, "resistivity_times_mean_free_path_1e-16_ohm_m2": 21.5, "lowest_plasma_frequency_eV": 2.81, "highest_plasma_frequency_eV": 3.1, "resistivity_times_mean_free_path_along_best_axis_1e-16_ohm_m2": 19.6, "resistivity_times_mean_free_path_along_worst_axis_1e-16_ohm_m2": 23.8}, "ground_state": {"method": "r²SCAN", "program": "dft", "energy_above_hull_meV_per_atom": 10, "magnetic_order": "none"}, "notes_on_the_results": {"notes": ["The plasma frequency is 3.10 eV along a, 2.90 along b and 2.81 along c, with a root mean square of 2.94. On their own k-mesh, these sums have 0.32 states per eV and atom at the Fermi level.", "The resistivity times λ is 19.6 × 10⁻¹⁶ Ω m² along a, 21.4 along b and 23.8 along c, with a harmonic mean of 21.5."]}, "run_times": {"this_property": ["r²SCAN single point with band energies, 8 runs (12 atoms, 320 k-points): from 15 s (bands at 112 k-points) to 55 s (bands at 843 k-points) on 16 vCPUs (AMD EPYC), summing to 4.7 min.", "BoltzTraP2, band interpolation and Boltzmann transport, 4 runs (12 atoms, 6 bands): from 4 s (112 irreducible k-points) to 17 s (1,686 irreducible k-points) on 4 vCPUs (AMD EPYC), summing to 31 s.", "Together these used 76 vCPU-minutes."]}}